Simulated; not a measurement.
{"formula": "LaCuSb2", "space_group": "P4/nmm", "property": "shifts of the vibrations at Γ with pressure", "method": {"name": "harmonic modes at Γ, from force constants by displacements in r²SCAN+rVV10, in cells with 2% less and more volume, with the shape and atoms relaxed", "program": "The DFT code, with our own scripts for the modes and their slopes", "known_error": "In our only test on a metal, Sb, the slope was nearly twice the measured one, while in 14 insulators without moments, half of 62 measured slopes, all under 10 cm⁻¹ per GPa, were met within 0.4."}, "notes": ["A Grüneisen parameter is −d ln ν/d ln V, and a slope is that times the frequency over the bulk modulus, both at zero pressure and 0 K.", "Under 50 cm⁻¹ neither a Grüneisen parameter nor a slope counts as a value, since a small error in the forces can change them much.", "In our tests, two codes' Grüneisen parameters differed by up to 0.15 for lines above 170 cm⁻¹, and mostly by up to 0.4 for those from 90 to 150, and none under 90 was compared. For a line near 90 cm⁻¹ that pressure softens fast, they were −5.9 and −4.4.", "In our tests on 20 non-magnetic metals in r²SCAN, 1.5 times the k-points along each axis changed the highest line's Grüneisen parameter by 3% or less in 18, and by 10 and 14% in the other two.", "The k-points can move a metal's low modes far: in our tests a denser mesh raised one by half in one metal, and made a large imaginary one real in another.", "The values leave out spin–orbit coupling."], "caution": "Some of these results are doubtful; see the notes after them.", "structure": {"origin_choice": 2, "cell": {"a": 4.361, "c": 10.405}, "sites": [["La", "2c", 0.25, 0.25, 0.2496], ["Cu", "2a", 0.75, 0.25, 0], ["Sb", "2b", 0.75, 0.25, 0.5], ["Sb", "2c", 0.25, 0.25, 0.8554]], "relaxed_in": "r²SCAN+rVV10", "starting_structure": "a calculated one from the Materials Project"}, "values": {"highest_mode_slope_cm-1_per_GPa": 4.4, "highest_mode_gruneisen_parameter": 1.84, "least_gruneisen_parameter_of_modes_from_50_cm-1": 1.1, "modes": [{"frequency_cm-1": 32, "symmetry": "Eg", "allowed_in": "Raman", "gruneisen_parameter": null, "slope_cm-1_per_GPa": null, "kinetic_energy_and_motion": "Sb 42%, Cu 41%, La 17%"}, {"frequency_cm-1": 64, "symmetry": "Eu", "allowed_in": "infrared", "gruneisen_parameter": 2.0, "slope_cm-1_per_GPa": 1.8, "kinetic_energy_and_motion": "Sb 84%"}, {"frequency_cm-1": 84, "symmetry": "A2u", "allowed_in": "infrared", "gruneisen_parameter": 1.4, "slope_cm-1_per_GPa": 1.7, "kinetic_energy_and_motion": "Sb 72%"}, {"frequency_cm-1": 88, "symmetry": "Eg", "allowed_in": "Raman", "gruneisen_parameter": 3.1, "slope_cm-1_per_GPa": 3.8, "kinetic_energy_and_motion": "Sb 59%, La 27%"}, {"frequency_cm-1": 107, "symmetry": "Eg", "allowed_in": "Raman", "gruneisen_parameter": 3.0, "slope_cm-1_per_GPa": 4.4, "kinetic_energy_and_motion": "La 45%, Sb 41%"}, {"frequency_cm-1": 109, "symmetry": "B1g", "allowed_in": "Raman", "gruneisen_parameter": 1.5, "slope_cm-1_per_GPa": 2.2, "kinetic_energy_and_motion": "Sb 98%"}, {"frequency_cm-1": 110, "symmetry": "A1g", "allowed_in": "Raman", "gruneisen_parameter": 2.0, "slope_cm-1_per_GPa": 3.0, "kinetic_energy_and_motion": "La 86%"}, {"frequency_cm-1": 116, "symmetry": "Eu", "allowed_in": "infrared", "gruneisen_parameter": 2.3, "slope_cm-1_per_GPa": 3.6, "kinetic_energy_and_motion": "La 53%, Cu 43%"}, {"frequency_cm-1": 130, "symmetry": "A1g", "allowed_in": "Raman", "gruneisen_parameter": 1.1, "slope_cm-1_per_GPa": 2.0, "kinetic_energy_and_motion": "Sb 86%"}, {"frequency_cm-1": 132, "symmetry": "B1g", "allowed_in": "Raman", "gruneisen_parameter": 2.0, "slope_cm-1_per_GPa": 3.7, "kinetic_energy_and_motion": "Cu 98%; stretches Cu–Sb"}, {"frequency_cm-1": 136, "symmetry": "A2u", "allowed_in": "infrared", "gruneisen_parameter": 2.1, "slope_cm-1_per_GPa": 4.0, "kinetic_energy_and_motion": "La 49%, Sb 48%"}, {"frequency_cm-1": 155, "symmetry": "Eu", "allowed_in": "infrared", "gruneisen_parameter": 1.9, "slope_cm-1_per_GPa": 4.1, "kinetic_energy_and_motion": "Sb 57%, Cu 31%; stretches Cu–Sb"}, {"frequency_cm-1": 161, "symmetry": "A2u", "allowed_in": "infrared", "gruneisen_parameter": 1.7, "slope_cm-1_per_GPa": 3.8, "kinetic_energy_and_motion": "Cu 68%, Sb 26%; stretches Cu–Sb"}, {"frequency_cm-1": 174, "symmetry": "Eg", "allowed_in": "Raman", "gruneisen_parameter": 1.84, "slope_cm-1_per_GPa": 4.4, "kinetic_energy_and_motion": "Sb 58%, Cu 31%; stretches Cu–Sb"}], "bulk_modulus_GPa": 72, "percent_change_of_axes_for_1_percent_of_volume": {"a": 0.24, "c": 0.52}}, "ground_state": {"method": "r²SCAN+rVV10", "program": "dft", "energy_above_hull_meV_per_atom": 0, "magnetic_order": "none"}, "notes_on_the_results": {"notes": ["If it's really a metal, free electrons largely hide the infrared lines.", "A separate calculation of its harmonic spectrum, by frozen waves, found no imaginary mode at its own wavevectors."]}, "run_times": {"this_property": ["r²SCAN+rVV10 relaxation in a fixed cell, 7 runs (8 atoms, 432 k-points): from 8 s (1 step) to 16 s (4 steps) on 16 vCPUs (AMD EPYC), summing to 77 s.", "r²SCAN+rVV10 finite-difference Γ-point phonons with their ground state, 3 runs (8 atoms, 432 k-points): 3.1 to 3.3 min each on 16 vCPUs (AMD EPYC), summing to 9.7 min.", "Together these used 2.9 vCPU-hours."]}}